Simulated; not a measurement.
{"formula": "Sr2CuZnO2Se2", "space_group": "P3m1", "property": "magnetic moments under pressure", "method": {"name": "r²SCAN, from cells of slightly less and more volume with the shape and atoms relaxed, at 0 K", "program": "dft", "known_error": "In our tests of r²SCAN on three strongly magnetic metals, the net moment's fall with pressure was within 12% of the measured one in two of them, but three times too small in YFe₂, and in 29 crystals whose d ln m/d ln V was 1 or more, another meta-GGA found no magnetic order in half, and typically differed by a factor of two in the rest."}, "notes": ["The remaining notes are on the crystal's structure and ground state.", "r²SCAN binds monovalent Cu in oxides too weakly against divalent Cu and the metal, by about 0.1 eV for each Cu atom in our test against measurement. So it makes Cu₂O unstable against CuO and Cu, though the real one is stable."], "caution": "The crystal's structure or ground state is in some doubt; see the notes after the results.", "structure": {"cell": {"a": 4.001, "c": 11.68}, "sites": [["Sr", "1a", 0, 0, 0], ["Sr", "1b", "1/3", "2/3", 0.4915], ["Cu", "1c", "2/3", "1/3", 0.219], ["Zn", "1c", "2/3", "1/3", 0.7139], ["O", "1c", "2/3", "1/3", 0.057], ["O", "1c", "2/3", "1/3", 0.5519], ["Se", "1a", 0, 0, 0.2851], ["Se", "1b", "1/3", "2/3", 0.7942]], "relaxed_in": "r²SCAN", "starting_structure": "a calculated one from the Open Quantum Materials Database"}, "values": {"log_moment_slope_with_log_volume": 0.31, "hydrostatic_bulk_modulus_GPa": 61.9}, "ground_state": {"method": "r²SCAN", "program": "dft", "energy_above_hull_meV_per_atom": 53, "magnetic_order": "ferromagnetic", "kind_of_order_is_decided_in_this_method": false}, "notes_on_the_results": {"notes": ["With 2% less and more volume (steps of 0.02 in ln V), and the shape and atoms relaxed, in the same magnetic order, the pressure changes by +1.30 and −1.18 GPa, which is a bulk modulus of 61.9 GPa. Each 1% of volume changes a by 0.26% and c by 0.48%.", "The integral of the spin density's size, which is 0.09 μB per atom, changes by −0.69% when squeezed and by +0.55% when stretched, so d ln m/d ln V is 0.31. The net moment changes by −0.004 and +0.003 μB per formula unit.", "The remaining notes are on the crystal's structure and ground state.", "The magnetic order is undecided, since the lowest states are too close to rank with confidence. DFT often gives a metal weak moments that the real one lacks, so this one's may not be real."]}, "run_times": {"this_property": ["r²SCAN relaxation in a fixed cell, 5 runs (8 atoms, 576 k-points, spin-polarised): from 24 s (3 steps) to 43 s (5 steps) on 16 vCPUs (AMD EPYC), summing to 2.8 min."]}}